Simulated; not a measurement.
{"formula": "Fr2NaCoH6", "space_group": "P-3m1", "property": "spin–orbit splittings at the band edges", "method": {"name": "r²SCAN with spin–orbit coupling", "program": "dft", "known_error": "In our tests on 11 semiconductors with no atom heavier than tellurium, r²SCAN's split-off energies were typically 5% under the measured ones (in Carrier and Wei, arXiv:cond-mat/0403409), while its gaps are usually too narrow, and its spin splittings have had only one test against measurement (Sakano et al., arXiv:1205.3005)."}, "notes": ["The bands, and so the gap, were made self-consistent with spin–orbit coupling, with no atom moved.", "The crystal has an inversion, which with time reversal keeps every level twofold, so no band's spins are split.", "The remaining notes are on the crystal's structure and ground state.", "Nearly all the compounds of Fr from which the hull is built are copies of like elements' compounds, so a missing competing phase is likelier than usual.", "The gap in r²SCAN is typically 20 to 30% too narrow, by our tests."], "values": {"r²SCAN_gap_without_the_coupling_eV": 2.26, "r²SCAN_gap_with_the_coupling_eV": 2.22, "valence_top_at": "A", "conduction_bottom_at": "Γ", "valence_split_off_energy_eV": 0.065, "valence_spin_splitting_meV": 0, "valence_spin_splitting_coefficient_α_eV_Å": 0, "conduction_spin_splitting_meV": 0, "conduction_spin_splitting_coefficient_α_eV_Å": 0}, "structure": {"cell": {"a": 6.308, "c": 5.397}, "sites": [["Fr", "2d", "1/3", "2/3", 0.2793], ["Na", "1a", 0, 0, 0], ["Co", "1b", 0, 0, 0.5], ["H", "6i", 0.1189, 0.8811, 0.6624]], "relaxed_in": "r²SCAN", "starting_structure": "a guess, made by putting other elements into another crystal's structure, with its cell estimated from like compounds, by learned potentials and a fit to DFT's volumes"}, "ground_state": {"method": "r²SCAN", "program": "dft", "energy_above_hull_meV_per_atom": 0, "magnetic_order": "none"}, "notes_on_the_results": {"notes": ["Without the coupling, the valence edge at A has three levels within 67 meV. With it, the second pair of levels there lies 50 meV lower than the first, and the third 111 meV lower. That fits one threefold level which the crystal field has split, with a split-off energy of 65 meV, though the levels' orbitals weren't examined. The coupling has the reverse of its sign in p orbitals, so papers often give this energy a minus sign.", "Without the coupling, the conduction edge isn't a threefold level that lies clear of the other bands, so it gets no split-off energy."]}, "run_times": {"this_property": ["r²SCAN+SOC single point with band energies (10 atoms, 80 k-points, with a search for the band edges over many further k-points): 24 s on 16 vCPUs (AMD EPYC)."]}}